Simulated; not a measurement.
{"material": "Hg₀.₃₁₂₅Mg₀.₆₈₇₅S/GaAs on GaAs(110)", "family": "junctions between semiconductors of different families", "design": {"substrate": "GaAs", "face": "110", "first": "Hg0.3125Mg0.6875S", "second": "GaAs"}, "junction": "Hg₀.₃₁₂₅Mg₀.₆₈₇₅S/GaAs on GaAs(110)", "substrate": "GaAs", "face": "110", "method": "VASP. Each layer is strained to the substrate's lattice and relaxed in r²SCAN+rVV10. Its band edges are HSE06's, plus the shift that spin–orbit coupling gives the valence edge in r²SCAN. A superlattice of the two, relaxed in r²SCAN, lines them up. An alloy's conduction edge is the centre of its lowest unfolded valley. Its valence edge comes from the centre of its cell's three top levels, split again by the standard three-band formula, with its parents' calculated splitting under this strain and the cell's own strength of spin–orbit coupling.", "check_against_measurements": {"summary": "Against 14 measured junctions between families, the barrier for holes missed by 0.38 eV on average and by up to 0.75. Ten have germanium or its tin alloy as one side, six of them from one laboratory, and all ten steps came out too large in size. Only two join a III–V to a II–VI, and both came out about 0.2 eV too small. The other two, with silicon and copper chloride, came out 0.6 eV too small, and silicon-rich layers were left out of these rules after that was seen. Ten were measured on (001), where the offset depends on the interface's make-up, and all were calculated on (110). Barriers for electrons missed by 0.34 on average, their changes were no better than predicting none, and the gaps weren't scored.", "properties": {"barrier for holes": {"bar": "missed, with values 0.38 eV off on average against a bar of 0.34, though its error in a change is 0.17 where predicting no change has 0.49", "least_change_taken_as_resolved": "0.65 eV"}}, "failed": {"barrier for electrons": "an error in a change of 0.34 eV, against a bar of 0.17 and 0.33 for predicting no change"}}, "limits": "The atoms are at rest and the interfaces abrupt. Each layer is taken as coherent and uniform, whether or not it could be grown so. This method's gaps are mostly too small, by up to about 0.3 eV in cubic III–V compounds, 0.5 in cubic II–VI ones and 0.9 in ZnO, so it can close a narrow gap that is really open. Real interfaces between families mix and dope each other, which is left out. Against the centre of the top levels in cells of 256 atoms, in r²SCAN without spin–orbit coupling, an alloy's valence edge was mostly within 0.04 eV, but up to 0.12 too low in alloys of very unlike anions, whose highest, partly localised level lay up to 0.18 above it. The small cell also mixes the valleys, so the conduction edge can lie 0.3 eV above the cell's lowest level, and is then uncertain by about 0.1.", "definition": "A barrier is the step in energy that a carrier meets in passing from the first layer into the second, as the mean of the superlattice's two interfaces. For electrons it is the second layer's conduction edge less the first's, and for holes the first layer's valence edge less the second's.", "barriers_eV": {"HSE06": {"electrons": 0.308, "holes": -1.502}, "HSE06 with spin–orbit coupling": {"electrons": 0.308, "holes": -1.594}}, "alignment_as_calculated": "of type II, with electrons in the first layer and holes in the second, whose edges lie 1.00 eV apart, though its smaller barrier is near enough to zero for the method's error to change the type", "first_layer": {"material": "Hg0.3125Mg0.6875S", "cell": "one special quasirandom structure of 32 atoms", "unstrained_a_by_Vegards_law_A": 5.729, "mean_strain_in_plane_percent": -1.36, "strain_along_growth_axis_percent": 1.33, "mean_tensile_stress_in_plane_GPa": -1.1, "mean_bond_lengths_A": {"Hg–S": 2.547, "Mg–S": 2.437}, "band_gap_eV": {"HSE06": 2.607, "HSE06 with spin–orbit coupling": 2.59}, "HSE06_valleys_above_conduction_edge_eV": {"Γ": [0.0], "L": [1.93, 1.54, 1.29, 1.32], "X": [1.7, 1.69, 1.65], "Δ": [1.84, 1.84, 1.76]}, "splitting_of_top_two_valence_bands_from_its_parents_under_this_strain_eV": 0.061, "small_cells_own_highest_level_above_the_valence_edge_eV": 0.04, "structure_before_relaxing": {"cell_A": [[7.992, 0.0, 0.0], [0.0, 11.302, 0.0], [0.0, 0.0, 8.169]], "symbols": ["Hg", "S", "Mg", "S", "Hg", "S", "Hg", "S", "Mg", "S", "Hg", "S", "Mg", "S", "Mg", "S", "Hg", "S", "Mg", "S", "Mg", "S", "Mg", "S", "Mg", "S", "Mg", "S", "Mg", "S", "Mg", "S"], "positions_A": [[0.0, 0.0, 1.021], [0.0, 1.413, 3.063], [1.998, 2.826, 3.063], [1.998, 4.238, 1.021], [0.0, 0.0, 5.106], [0.0, 1.413, 7.148], [1.998, 2.826, 7.148], [1.998, 4.238, 5.106], [0.0, 5.651, 1.021], [0.0, 7.064, 3.063], [1.998, 8.476, 3.063], [1.998, 9.889, 1.021], [0.0, 5.651, 5.106], [0.0, 7.064, 7.148], [1.998, 8.476, 7.148], [1.998, 9.889, 5.106], [3.996, 0.0, 1.021], [3.996, 1.413, 3.063], [5.994, 2.826, 3.063], [5.994, 4.238, 1.021], [3.996, 0.0, 5.106], [3.996, 1.413, 7.148], [5.994, 2.826, 7.148], [5.994, 4.238, 5.106], [3.996, 5.651, 1.021], [3.996, 7.064, 3.063], [5.994, 8.476, 3.063], [5.994, 9.889, 1.021], [3.996, 5.651, 5.106], [3.996, 7.064, 7.148], [5.994, 8.476, 7.148], [5.994, 9.889, 5.106]]}, "structure_after_relaxing": {"cell_A": [[7.992, 0.0, 0.0], [0.0, 11.302, 0.0], [0.0, 0.0, 8.21]], "symbols": ["Hg", "S", "Mg", "S", "Hg", "S", "Hg", "S", "Mg", "S", "Hg", "S", "Mg", "S", "Mg", "S", "Hg", "S", "Mg", "S", "Mg", "S", "Mg", "S", "Mg", "S", "Mg", "S", "Mg", "S", "Mg", "S"], "positions_A": [[-0.028, 0.017, 1.023], [-0.012, 1.507, 3.082], [2.0, 2.855, 3.079], [2.004, 4.306, 1.112], [-0.052, -0.029, 5.12], [-0.053, 1.483, 7.172], [2.021, 2.96, 7.157], [2.017, 4.339, 5.018], [-0.014, 5.668, 1.022], [-0.093, 6.979, 3.081], [2.013, 8.412, 3.117], [1.996, 9.786, 0.971], [-0.005, 5.675, 5.132], [-0.013, 7.018, 7.18], [1.997, 8.394, 7.183], [2.058, 9.852, 5.222], [3.988, 0.07, 1.044], [4.004, 1.474, 3.165], [5.991, 2.904, 3.08], [5.997, 4.229, 1.022], [3.995, 0.022, 5.13], [4.07, 1.432, 7.11], [5.992, 2.908, 7.184], [6.015, 4.237, 5.137], [4.023, 5.661, 1.012], [4.103, 6.955, 3.07], [5.991, 8.471, 3.083], [5.97, 9.739, 1.025], [4.05, 5.674, 5.133], [4.003, 7.007, 7.181], [5.989, 8.443, 7.183], [5.882, 9.78, 5.134]]}}, "second_layer": {"material": "GaAs", "cell": "four atoms", "unstrained_a_by_Vegards_law_A": 5.651, "mean_strain_in_plane_percent": 0.0, "strain_along_growth_axis_percent": -0.0, "mean_tensile_stress_in_plane_GPa": -0.0, "mean_bond_lengths_A": {"Ga–As": 2.447}, "band_gap_eV": {"HSE06": 1.412, "HSE06 with spin–orbit coupling": 1.304}, "HSE06_valleys_above_conduction_edge_eV": {"Γ": [-0.0], "L": [0.35, 0.35, 0.35, 0.35], "Δ": [0.62, 0.62, 0.62], "X": [0.65, 0.65, 0.65]}, "r2SCAN_splitting_of_top_two_valence_bands_eV": 0.0, "structure_before_relaxing": {"cell_A": [[3.996, 0.0, 0.0], [0.0, 5.651, 0.0], [0.0, 0.0, 3.996]], "symbols": ["Ga", "As", "Ga", "As"], "positions_A": [[0.0, 0.0, 0.999], [0.0, 1.413, 2.997], [1.998, 2.826, 2.997], [1.998, 4.238, 0.999]]}, "structure_after_relaxing": {"cell_A": [[3.996, 0.0, 0.0], [0.0, 5.651, 0.0], [0.0, 0.0, 3.996]], "symbols": ["Ga", "As", "Ga", "As"], "positions_A": [[0.0, 0.0, 0.999], [0.0, 1.413, 2.997], [1.998, 2.826, 2.997], [1.998, 4.238, 0.999]]}}, "superlattice_before_relaxing": {"cell_A": [[7.992, 0.0, 0.0], [0.0, 11.302, 0.0], [0.0, 0.0, 32.404]], "symbols": ["Hg", "S", "Mg", "S", "Hg", "S", "Hg", "S", "Mg", "S", "Hg", "S", "Mg", "S", "Mg", "S", "Hg", "S", "Mg", "S", "Mg", "S", "Mg", "S", "Mg", "S", "Mg", "S", "Mg", "S", "Mg", "S", "Hg", "S", "Mg", "S", "Hg", "S", "Hg", "S", "Mg", "S", "Hg", "S", "Mg", "S", "Mg", "S", "Hg", "S", "Mg", "S", "Mg", "S", "Mg", "S", "Mg", "S", "Mg", "S", "Mg", "S", "Mg", "S", "Ga", "As", "Ga", "As", "Ga", "As", "Ga", "As", "Ga", "As", "Ga", "As", "Ga", "As", "Ga", "As", "Ga", "As", "Ga", "As", "Ga", "As", "Ga", "As", "Ga", "As", "Ga", "As", "Ga", "As", "Ga", "As", "Ga", "As", "Ga", "As", "Ga", "As", "Ga", "As", "Ga", "As", "Ga", "As", "Ga", "As", "Ga", "As", "Ga", "As", "Ga", "As", "Ga", "As", "Ga", "As", "Ga", "As", "Ga", "As", "Ga", "As", "Ga", "As"], "positions_A": [[7.963, 0.017, 1.023], [7.979, 1.507, 3.082], [2.0, 2.855, 3.079], [2.004, 4.306, 1.112], [7.94, 11.273, 5.12], [7.939, 1.483, 7.172], [2.021, 2.96, 7.157], [2.017, 4.339, 5.018], [7.978, 5.668, 1.022], [7.899, 6.979, 3.081], [2.013, 8.412, 3.117], [1.996, 9.786, 0.971], [7.987, 5.675, 5.132], [7.979, 7.018, 7.18], [1.997, 8.394, 7.183], [2.058, 9.852, 5.222], [3.988, 0.07, 1.044], [4.004, 1.474, 3.165], [5.991, 2.904, 3.08], [5.997, 4.229, 1.022], [3.995, 0.022, 5.13], [4.07, 1.432, 7.11], [5.992, 2.908, 7.184], [6.015, 4.237, 5.137], [4.023, 5.661, 1.012], [4.103, 6.955, 3.07], [5.991, 8.471, 3.083], [5.97, 9.739, 1.025], [4.05, 5.674, 5.133], [4.003, 7.007, 7.181], [5.989, 8.443, 7.183], [5.882, 9.78, 5.134], [7.963, 0.017, 9.233], [7.979, 1.507, 11.293], [2.0, 2.855, 11.289], [2.004, 4.306, 9.322], [7.94, 11.273, 13.33], [7.939, 1.483, 15.382], [2.021, 2.96, 15.368], [2.017, 4.339, 13.228], [7.978, 5.668, 9.232], [7.899, 6.979, 11.291], [2.013, 8.412, 11.327], [1.996, 9.786, 9.181], [7.987, 5.675, 13.342], [7.979, 7.018, 15.39], [1.997, 8.394, 15.393], [2.058, 9.852, 13.432], [3.988, 0.07, 9.254], [4.004, 1.474, 11.375], [5.991, 2.904, 11.29], [5.997, 4.229, 9.232], [3.995, 0.022, 13.34], [4.07, 1.432, 15.32], [5.992, 2.908, 15.394], [6.015, 4.237, 13.347], [4.023, 5.661, 9.222], [4.103, 6.955, 11.28], [5.991, 8.471, 11.293], [5.97, 9.739, 9.236], [4.05, 5.674, 13.343], [4.003, 7.007, 15.391], [5.989, 8.443, 15.393], [5.882, 9.78, 13.344], [0.0, 0.0, 17.419], [0.0, 1.413, 19.417], [1.998, 2.826, 19.417], [1.998, 4.238, 17.419], [0.0, 0.0, 21.415], [0.0, 1.413, 23.413], [1.998, 2.826, 23.413], [1.998, 4.238, 21.415], [0.0, 0.0, 25.411], [0.0, 1.413, 27.409], [1.998, 2.826, 27.409], [1.998, 4.238, 25.411], [0.0, 0.0, 29.407], [0.0, 1.413, 31.405], [1.998, 2.826, 31.405], [1.998, 4.238, 29.407], [0.0, 5.651, 17.419], [0.0, 7.064, 19.417], [1.998, 8.476, 19.417], [1.998, 9.889, 17.419], [0.0, 5.651, 21.415], [0.0, 7.064, 23.413], [1.998, 8.476, 23.413], [1.998, 9.889, 21.415], [0.0, 5.651, 25.411], [0.0, 7.064, 27.409], [1.998, 8.476, 27.409], [1.998, 9.889, 25.411], [0.0, 5.651, 29.407], [0.0, 7.064, 31.405], [1.998, 8.476, 31.405], [1.998, 9.889, 29.407], [3.996, 0.0, 17.419], [3.996, 1.413, 19.417], [5.994, 2.826, 19.417], [5.994, 4.238, 17.419], [3.996, 0.0, 21.415], [3.996, 1.413, 23.413], [5.994, 2.826, 23.413], [5.994, 4.238, 21.415], [3.996, 0.0, 25.411], [3.996, 1.413, 27.409], [5.994, 2.826, 27.409], [5.994, 4.238, 25.411], [3.996, 0.0, 29.407], [3.996, 1.413, 31.405], [5.994, 2.826, 31.405], [5.994, 4.238, 29.407], [3.996, 5.651, 17.419], [3.996, 7.064, 19.417], [5.994, 8.476, 19.417], [5.994, 9.889, 17.419], [3.996, 5.651, 21.415], [3.996, 7.064, 23.413], [5.994, 8.476, 23.413], [5.994, 9.889, 21.415], [3.996, 5.651, 25.411], [3.996, 7.064, 27.409], [5.994, 8.476, 27.409], [5.994, 9.889, 25.411], [3.996, 5.651, 29.407], [3.996, 7.064, 31.405], [5.994, 8.476, 31.405], [5.994, 9.889, 29.407]]}, "superlattice_after_relaxing": {"cell_A": [[7.992, 0.0, 0.0], [0.0, 11.302, 0.0], [0.0, 0.0, 32.404]], "symbols": ["Hg", "S", "Mg", "S", "Hg", "S", "Hg", "S", "Mg", "S", "Hg", "S", "Mg", "S", "Mg", "S", "Hg", "S", "Mg", "S", "Mg", "S", "Mg", "S", "Mg", "S", "Mg", "S", "Mg", "S", "Mg", "S", "Hg", "S", "Mg", "S", "Hg", "S", "Hg", "S", "Mg", "S", "Hg", "S", "Mg", "S", "Mg", "S", "Hg", "S", "Mg", "S", "Mg", "S", "Mg", "S", "Mg", "S", "Mg", "S", "Mg", "S", "Mg", "S", "Ga", "As", "Ga", "As", "Ga", "As", "Ga", "As", "Ga", "As", "Ga", "As", "Ga", "As", "Ga", "As", "Ga", "As", "Ga", "As", "Ga", "As", "Ga", "As", "Ga", "As", "Ga", "As", "Ga", "As", "Ga", "As", "Ga", "As", "Ga", "As", "Ga", "As", "Ga", "As", "Ga", "As", "Ga", "As", "Ga", "As", "Ga", "As", "Ga", "As", "Ga", "As", "Ga", "As", "Ga", "As", "Ga", "As", "Ga", "As", "Ga", "As", "Ga", "As"], "positions_A": [[7.963, 0.054, 0.853], [7.987, 1.347, 3.108], [2.015, 2.663, 3.083], [2.001, 4.096, 1.034], [7.951, 11.117, 5.131], [7.936, 1.312, 7.198], [2.027, 2.78, 7.14], [2.001, 4.172, 5.003], [7.986, 5.525, 1.083], [7.903, 6.806, 3.136], [2.016, 8.256, 3.063], [2.0, 9.734, 0.992], [7.964, 5.488, 5.179], [7.983, 6.843, 7.207], [1.996, 8.231, 7.172], [2.056, 9.665, 5.207], [4.015, 0.087, 0.911], [3.999, 1.291, 3.221], [5.977, 2.682, 3.12], [5.993, 4.078, 1.036], [3.998, -0.185, 5.147], [4.07, 1.242, 7.121], [5.98, 2.724, 7.182], [5.995, 4.066, 5.146], [4.004, 5.525, 1.062], [4.104, 6.784, 3.12], [5.996, 8.302, 3.066], [5.988, 9.678, 1.049], [4.027, 5.49, 5.175], [3.996, 6.834, 7.207], [5.986, 8.254, 7.164], [5.899, 9.597, 5.125], [7.967, -0.143, 9.276], [7.983, 1.35, 11.332], [2.01, 2.693, 11.28], [2.003, 4.133, 9.312], [7.956, 11.148, 13.406], [7.97, 1.323, 15.488], [2.049, 2.938, 15.542], [2.001, 4.131, 13.236], [7.967, 5.481, 9.246], [7.896, 6.778, 11.319], [2.013, 8.213, 11.278], [2.002, 9.623, 9.166], [7.978, 5.457, 13.366], [7.982, 6.921, 15.379], [1.995, 8.339, 15.375], [2.054, 9.689, 13.365], [4.013, -0.11, 9.274], [4.0, 1.301, 11.395], [5.978, 2.719, 11.275], [5.987, 4.049, 9.227], [3.987, -0.157, 13.352], [4.034, 1.229, 15.382], [5.973, 2.7, 15.343], [5.993, 4.051, 13.329], [4.019, 5.485, 9.245], [4.108, 6.764, 11.317], [5.997, 8.28, 11.274], [5.987, 9.552, 9.222], [4.011, 5.463, 13.372], [3.998, 6.915, 15.394], [5.987, 8.361, 15.341], [5.896, 9.643, 13.28], [-0.003, 0.061, 17.462], [-0.007, 1.579, 19.388], [2.0, 2.971, 19.458], [2.003, 4.469, 17.54], [0.003, 0.173, 21.396], [0.002, 1.588, 23.393], [2.0, 3.0, 23.434], [2.0, 4.404, 21.437], [0.0, 0.167, 25.378], [0.0, 1.577, 27.373], [1.999, 2.99, 27.426], [1.999, 4.412, 25.431], [0.0, 0.148, 29.348], [0.001, 1.622, 31.283], [2.001, 2.987, 31.359], [1.999, 4.444, 29.404], [-0.056, 5.766, 17.459], [-0.006, 7.254, 19.4], [1.998, 8.672, 19.398], [1.996, 9.988, 17.364], [-0.001, 5.817, 21.392], [0.001, 7.23, 23.396], [1.999, 8.645, 23.416], [1.998, 10.057, 21.417], [-0.0, 5.825, 25.402], [0.001, 7.245, 27.396], [1.998, 8.656, 27.426], [1.999, 10.059, 25.415], [0.001, 5.862, 29.409], [0.002, 7.143, 31.464], [1.998, 8.526, 31.398], [1.998, 10.043, 29.454], [4.003, 0.054, 17.43], [4.005, 1.575, 19.364], [5.994, 3.012, 19.406], [5.99, 4.33, 17.362], [3.995, 0.172, 21.381], [3.995, 1.585, 23.387], [5.993, 2.997, 23.417], [5.993, 4.404, 21.416], [3.997, 0.168, 25.379], [3.997, 1.575, 27.381], [5.994, 2.992, 27.421], [5.994, 4.409, 25.42], [3.997, 0.146, 29.36], [3.998, 1.615, 31.304], [5.994, 2.985, 31.353], [5.994, 4.446, 29.401], [4.053, 5.774, 17.473], [4.005, 7.261, 19.409], [5.997, 8.681, 19.419], [5.999, 9.972, 17.368], [3.998, 5.819, 21.395], [3.997, 7.231, 23.398], [5.995, 8.644, 23.422], [5.996, 10.066, 21.43], [3.997, 5.826, 25.402], [3.997, 7.247, 27.393], [5.995, 8.657, 27.434], [5.995, 10.059, 25.422], [3.996, 5.863, 29.403], [3.995, 7.147, 31.454], [5.995, 8.525, 31.414], [5.996, 10.042, 29.466]]}, "run_times": ["r²SCAN+rVV10 relaxation of a strained layer in VASP, 2 runs (4 to 32 atoms): 31 to 3,501 s each on 16 vCPUs (AMD EPYC).", "r²SCAN and HSE06 levels of a strained layer in VASP, 2 runs (4 to 32 atoms): 118 to 1,045 s each on 16 vCPUs (AMD EPYC, Intel Xeon).", "r²SCAN levels of a strained layer, without and with spin–orbit coupling, in VASP, 2 runs (4 to 32 atoms): 30 to 719 s each on 16 vCPUs (AMD EPYC).", "r²SCAN relaxation of the superlattice in VASP (128 atoms): 3,749 s on 60 vCPUs (AMD EPYC)."]}